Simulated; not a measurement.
{"formula": "SrSnO3", "space_group": "P2_1/c", "property": "orbital make-up of the electronic states", "method": {"name": "r²SCAN, with Löwdin's projections of the states", "program": "our DFT code", "known_error": "In our tests on 61 crystals, our DFT code and VASP agreed within 0.05 eV on a centre and 1 point on a share nine times in ten, but another choice of orbitals often changes a share by 10 to 60% of itself, and typically moves a centre by 0.1 eV, or by 0.3 for an early metal's d and 0.7 for a metal's p."}, "notes": ["Our DFT code projects the states on free atoms' orbitals, made orthogonal by Löwdin's method, and our own script averages over energy, so counts and shares are approximate.", "A shell's centre is the mean energy of the middle 80% of its filled states, over all its element's atoms, and its marks are the means around their 10% and 90% points. Its count includes its share of the bonds, so a formally empty shell has one too.", "What a shell has below the lowest energy that is counted, as in the 2s bands of N, O and F, is left out, so its count can be short.", "Energies are from the valence-band top, and states are counted down to −12 eV, or −17 for Sn 5s. A shell may have gaps between its marks, so its centre is a mean and needn't be a level. Weight in a distant band can pull a mark far out, and the centre too.", "The shares of the highest filled and the lowest empty state are means over any states that are degenerate with them. Those within 0.3 eV can differ, since a flatter band nearby can outweigh that state.", "The empty d shell of Sr is projected on for the shares, and not for the counts.", "The d shell of Sr is wide enough to take in part of the neighbours' states, so its weight in the filled states can be too high.", "These states are calculated without spin–orbit coupling, which would split Sn 5p.", "The remaining notes are on the crystal's structure and ground state.", "The gap in r²SCAN is typically 20 to 30% too narrow, by our tests."], "caution": "Some of these results are doubtful; see the notes after them.", "values": {"filled_shells": {"Sn 5s": {"electrons_per_atom": 0.7, "centre_eV": -5.85, "lower_mark_eV": -8.8, "upper_mark_eV": -4.1}, "Sn 5p": {"electrons_per_atom": 0.9, "centre_eV": -3.15, "lower_mark_eV": -4.4, "upper_mark_eV": -1.7}, "O 2p": {"electrons_per_atom": 5.1, "centre_eV": -1.53, "lower_mark_eV": -4.3, "upper_mark_eV": -0.3}}, "shares_within_0.3_eV_of_the_valence_band_top_percent": {"O 2p": 95, "Sr 4d": 2, "the rest": 3}, "shares_within_0.3_eV_of_the_conduction_band_bottom_percent": {"Sn 5s": 29, "O 2p": 19, "Sn 5p": 2, "Sr 4d": 1, "the rest": 50}, "shares_of_the_highest_filled_state_percent": {"O 2p": 96, "Sr 4d": 1, "the rest": 3}, "shares_of_the_lowest_empty_state_percent": {"Sn 5s": 28, "O 2p": 16, "Sn 5p": 1, "the rest": 55}}, "structure": {"cell": {"a": 7.359, "b": 5.479, "c": 7.537, "beta": 113.3}, "sites": [["Sr", "4e", 0.1224, 0.2505, 0.1364], ["Sn", "4e", 0.4095, 0.7399, 0.3827], ["O", "4e", 0.1282, 0.6806, 0.7192], ["O", "4e", 0.3194, 0.0876, 0.9605], ["O", "4e", 0.4356, 0.5621, 0.1379]], "relaxed_in": "r²SCAN", "starting_structure": "a calculated one from the Alexandria database"}, "ground_state": {"method": "r²SCAN", "program": "our DFT code", "energy_above_hull_meV_per_atom": 76, "magnetic_order": "none"}, "notes_on_the_results": {"notes": ["The rest of the states lies in shells that aren't named, such as most elements' outer s, or in no orbital, as between the atoms. At the conduction-band bottom it is so large that the named shells are a poor description. Most metals' empty p shells aren't projected on, so their neighbours' counts and shares take in part of that weight.", "The remaining notes are on the crystal's structure and ground state.", "The crystal lies 76 meV per atom above another structure of this formula, a measured one (COD 9014162) in space group Pnma."]}, "run_times": {"this_property": ["Our DFT code, r²SCAN single point with density of states, 2 runs (20 atoms, 80 k-points, 640-point k-mesh for the density of states): 40 to 44 s each on 16 vCPUs (AMD EPYC).", "Of these, the runs added for the analysis of the shells (methods run: r²SCAN) used 12 vCPU-minutes.", "Of these, the runs added for the analysis of the band edges (methods run: r²SCAN) used 11 vCPU-minutes.", "A calculation may also rest on runs that weren't added for it."]}}